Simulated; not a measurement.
{"formula": "ZnGa2Te3S", "space_group": "P1", "property": "dielectric response", "method": {"name": "r²SCAN perturbation theory for the field, and r²SCAN+rVV10 finite displacements for the vibrations, at 0 K", "program": "dft", "known_error": "In our tests against measurements, in r²SCAN, electronic permittivities of main-group and closed-shell compounds were typically 4% too high (65 crystals), and static ones under 20 were 4% off (85, mostly measured at room temperature)."}, "notes": ["In our tests on crystals that have gaps under 1.5 eV and no Pb or Bi, the electronic permittivity was up to 40% off.", "The indices and the reflectance, at normal incidence, hold well below the gap and above the vibrations, and the polarisability is by Clausius and Mossotti's relation. A single permittivity is a mean over directions, and the single index and the reflectance follow from the mean electronic permittivity. The principal indices are listed lowest first, and the birefringence is their spread.", "Tensors have x along a and y in the plane of a and b, and a Born tensor is that of the atom at its site's listed position, with a row for each direction of the field. An element's sites are numbered in the structure's order.", "The listed frequencies are harmonic, at Γ and transverse, with each degenerate set given once. Stability away from Γ wasn't calculated.", "The static permittivity is for a cell that keeps its shape, so it leaves out any part from a piezoelectric strain.", "The values leave out spin–orbit coupling.", "The remaining notes are on the crystal's structure and ground state.", "The gap in r²SCAN+rVV10 is typically 20 to 30% too narrow, by our tests.", "With spin–orbit coupling a gap in r²SCAN+rVV10 is usually too narrow, so it needn't be nearer the real one than the gap without."], "structure": {"cell": {"a": 5.817, "b": 5.843, "c": 6.986, "alpha": 114.53, "beta": 113.03, "gamma": 91.38}, "sites": [["Zn", "1a", 0, 0, 0], ["Ga", "1a", 0.5345, 0.5364, 0.0028], ["Ga", "1a", 0.7601, 0.3014, 0.5267], ["Te", "1a", 0.147, 0.1331, 0.7376], ["Te", "1a", 0.3871, 0.8898, 0.2806], ["Te", "1a", 0.9236, 0.4291, 0.2779], ["S", "1a", 0.6452, 0.6459, 0.7617]], "relaxed_in": "r²SCAN+rVV10", "starting_structure": "a calculated one from the Open Quantum Materials Database"}, "values": {"static_permittivity": 11.2, "electronic_permittivity": 8.31, "ionic_permittivity": 2.88, "refractive_index": 2.88, "principal_refractive_indices": [2.803, 2.897, 2.947], "birefringence": 0.144, "reflectance_below_the_gap": 0.235, "electronic_polarisability_Å3_per_formula_unit": 32.8, "static_permittivity_tensor": [[11.2, -0.1, -0.1], [-0.1, 10.9, 0.1], [-0.1, 0.1, 11.5]], "electronic_permittivity_tensor": [[8.34, 0.13, -0.28], [0.13, 8.2, 0.27], [-0.28, 0.27, 8.39]], "born_charges_e": [{"site": "Zn", "mean": 2.07, "tensor": [[2.12, -0.33, -0.01], [0.31, 2.24, 0.03], [-0.08, -0.11, 1.84]]}, {"site": "Ga1", "mean": 2.59, "tensor": [[2.7, 0.5, -0.03], [-0.57, 2.56, 0.01], [0.16, 0.07, 2.52]]}, {"site": "Ga2", "mean": 2.59, "tensor": [[2.4, -0.19, -0.03], [0.22, 2.41, 0.01], [0.05, 0.02, 2.95]]}, {"site": "Te1", "mean": -1.57, "tensor": [[-1.73, -0.43, -0.19], [-0.4, -1.43, 0.22], [-0.37, 0.48, -1.53]]}, {"site": "Te2", "mean": -1.53, "tensor": [[-1.39, 0.45, -0.71], [0.36, -1.73, -0.44], [-0.53, -0.3, -1.48]]}, {"site": "Te3", "mean": -1.63, "tensor": [[-1.52, 0.42, 0.32], [0.47, -1.72, 0.55], [0.14, 0.23, -1.65]]}, {"site": "S", "mean": -2.52, "tensor": [[-2.57, -0.42, 0.65], [-0.39, -2.33, -0.37], [0.63, -0.4, -2.65]]}], "infrared_active_frequencies_cm-1": [65, 71, 80, 86, 96, 106, 143, 155, 167, 172, 177, 192, 204, 212, 218, 245, 305, 317], "permittivity_that_each_adds": [0.03, 0.1, 0.03, 0.02, 0.0, 0.16, 0.12, 0.1, 0.11, 0.17, 0.23, 0.36, 0.35, 0.08, 0.17, 0.17, 0.27, 0.39], "other_optical_frequencies_cm-1": [], "highest_polar_longitudinal_frequency_cm-1": 340}, "ground_state": {"method": "r²SCAN+rVV10", "program": "dft", "energy_above_hull_meV_per_atom": 29, "magnetic_order": "none"}, "notes_on_the_results": {"notes": ["Of the 2.88 that the ions add to the mean permittivity, 0.39 comes from the vibration at 317 cm⁻¹ (kinetic energy 81% S and 19% Ga), 0.36 from that at 192 cm⁻¹ (61% Ga and 38% Te) and 0.35 from that at 204 cm⁻¹ (67% Ga and 33% Te). The lowest vibration that adds 0.1 or more is at 106 cm⁻¹ (82% Te and 17% Ga), and adds 0.16. The polar vibrations' mean frequency, weighted by what each adds and taken over inverse squares, is 168 cm⁻¹. That leaves out those under 71 cm⁻¹, which together add only 0.03.", "The lowest optical vibration's kinetic energy is 63% Te, 20% Zn and 14% Ga, and the highest one's 81% S and 19% Ga."]}, "run_times": {"this_property": ["r²SCAN+rVV10 finite-difference Γ-point phonons with their ground state (7 atoms, 96 k-points): 2.1 min on 16 vCPUs (AMD EPYC).", "r²SCAN DFPT permittivity and Born charges with their ground state (7 atoms, 96 k-points, 294-point k-mesh for the density and further k-points of its own for the field's response): 91 s on 16 vCPUs (AMD EPYC).", "Together these used 58 vCPU-minutes."]}}